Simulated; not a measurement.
{"formula": "RbRaNbS4", "space_group": "P2_1/m", "property": "electric field gradients and quadrupole couplings", "method": {"name": "r²SCAN+rVV10", "program": "dft", "known_error": "In our tests on 74 crystals, 83 quadrupole couplings of various elements lay typically 10% from the measured ones, and within 25% four times in five, though small ones can be far off."}, "notes": ["The gradients are for atoms at rest. Vzz is the tensor's principal value of largest size. A coupling is the size of eQVzz/h, for the isotope's tabulated quadrupole moment Q (Stone, IAEA, INDC(NDS)-0833, 2021). A site's number counts its element's sites in the structure's order.", "We haven't compared a gradient at Ra with measurement, so the known error doesn't cover it.", "The values leave out spin–orbit coupling.", "The remaining notes are on the crystal's structure and ground state.", "Nearly all the compounds of Ra from which the hull is built are copies of like elements' compounds, so a missing competing phase is likelier than usual.", "The gap in r²SCAN+rVV10 is typically 20 to 30% too narrow, by our tests."], "values": {"sites": {"Rb": {"Vzz_1e21_V_per_m2": 1.21, "asymmetry": 0.62, "isotope": "87Rb", "quadrupole_coupling_size_MHz": 3.91, "highest_NQR_line_MHz": 2.08}, "Ra": {"Vzz_1e21_V_per_m2": -14.7, "asymmetry": 0.49}, "Nb": {"Vzz_1e21_V_per_m2": -3.83, "asymmetry": 0.04, "Vzz_axis": "at 59° to its shortest bond (to S)", "isotope": "93Nb", "quadrupole_coupling_size_MHz": 29.6, "highest_NQR_line_MHz": 4.93}, "S1": {"Vzz_1e21_V_per_m2": -0.73, "asymmetry": 0.16, "isotope": "33S", "quadrupole_coupling_size_MHz": 1.22, "highest_NQR_line_MHz": 0.615}, "S2": {"Vzz_1e21_V_per_m2": -0.63, "asymmetry": 0.78, "isotope": "33S", "quadrupole_coupling_size_MHz": 1.05, "highest_NQR_line_MHz": 0.576}, "S3": {"Vzz_1e21_V_per_m2": -1.21, "asymmetry": 0.04, "isotope": "33S", "quadrupole_coupling_size_MHz": 2.04, "highest_NQR_line_MHz": 1.02}}}, "structure": {"cell": {"a": 7.173, "b": 6.984, "c": 9.264, "beta": 108.41}, "sites": [["Rb", "2e", 0.1905, 0.25, 0.422], ["Ra", "2e", 0.276, 0.25, 0.9572], ["Nb", "2e", 0.6929, 0.25, 0.7865], ["S", "2e", 0.8591, 0.25, 0.0429], ["S", "2e", 0.9046, 0.25, 0.6487], ["S", "4f", 0.5099, 0.0071, 0.2638]], "relaxed_in": "r²SCAN+rVV10", "starting_structure": "a guess, made by putting other elements into another crystal's structure, with its cell estimated from like compounds, by learned potentials and a fit to DFT's volumes"}, "ground_state": {"method": "r²SCAN+rVV10", "program": "dft", "energy_above_hull_meV_per_atom": 0, "magnetic_order": "none"}, "notes_on_the_results": {"notes": ["By Löwdin's projections, Nb's d orbitals hold 3.87 electrons, and dxy + dx²−y² − (dxz + dyz)/2 − dz² is −0.07, with z along the axis of Vzz. These counts move charge from anions to cations, so they compare only between sites with like neighbours, and to about 0.03 electron. A positive imbalance makes Vzz more positive, but uneven p orbitals, which aren't counted, often outweigh it."]}, "run_times": {"this_property": ["r²SCAN+rVV10 single point with electric field gradients (14 atoms, 90 k-points): 17 s on 16 vCPUs (Intel Xeon).", "r²SCAN+rVV10 single point (14 atoms, 90 k-points): 9 s on 16 vCPUs (AMD EPYC).", "Together these used 6.9 vCPU-minutes."]}}